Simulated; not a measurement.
{"formula": "SnF3", "space_group": "P-1", "property": "Bader charges", "method": {"name": "r²SCAN+rVV10, with Bader's analysis of the density", "program": "our DFT code", "known_error": "In our tests on over 100 crystals, our DFT code's and VASP's mean charges of an element differed by 0.01 e in the median, and by about 0.3 e at most, in perchlorates, where our DFT code's match a calculation with all the electrons."}, "notes": ["Sites are numbered by element in the order of the structure's list, and are given only where an element's atoms differ by 0.05 e or more.", "A Bader charge is not an oxidation state: in a salt it's usually smaller, and in an alloy it also counts how the atoms share the space.", "Our own script averages the atoms' charges, and gives any maximum of the density on a bond between two like atoms of a non-metal or metalloid to those atoms.", "The values leave out spin–orbit coupling.", "The remaining notes are on the crystal's structure and ground state.", "The gap of a halide in r²SCAN+rVV10 is typically 25 to 35% too narrow, by our tests."], "caution": "The crystal's structure or ground state is in some doubt; see the notes after the results.", "values": {"mean_charges_e": {"Sn": 2.26, "F": -0.75}, "charges_of_unlike_sites_e": {"Sn1": 1.66, "Sn2": 2.86}, "mean_basin_volumes_Å3": {"Sn": 15.5, "F": 14.3}}, "structure": {"cell": {"a": 4.019, "b": 7.728, "c": 8.423, "alpha": 69.45, "beta": 75.17, "gamma": 75.67}, "sites": [["Sn", "2i", 0.0587, 0.2617, 0.2393], ["Sn", "2i", 0.2528, 0.7458, 0.257], ["F", "2i", 0.1015, 0.824, 0.4658], ["F", "2i", 0.3961, 0.6859, 1.042], ["F", "2i", 0.19, 0.0167, 0.1317], ["F", "2i", 0.3128, 0.4811, 0.3825], ["F", "2i", 0.2456, 0.2517, 0.7485], ["F", "2i", 0.5417, 0.1297, 0.3105]], "relaxed_in": "r²SCAN+rVV10", "starting_structure": "a calculated one from the Materials Project"}, "ground_state": {"method": "r²SCAN+rVV10", "program": "our DFT code", "energy_above_hull_meV_per_atom": 39, "magnetic_order": "none"}, "notes_on_the_results": {"notes": ["The remaining notes are on the crystal's structure and ground state.", "The crystal's relaxation moved far from the starting structure.", "The crystal lies 39 meV per atom above another structure of this formula, one built by analogy with a form of SnGeF₆, in space group C2/c."]}, "run_times": {"this_property": ["Our DFT code, r²SCAN+rVV10 single point with Bader charges (16 atoms, 160 k-points): 15 s on 16 vCPUs (Intel Xeon)."]}}